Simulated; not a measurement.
{"formula": "CaSeO3", "space_group": "Pnma", "property": "relaxed structure and formation energy", "method": {"name": "r²SCAN", "program": "dft", "known_error": "On oxides and halides in our tests, it missed measured formation enthalpies by 0.07 eV per atom and volumes by 1% on average. Its competing phases and elements may have used any of our builds. Put on one zero, their energies agreed within 0.13 meV per atom in nine of ten, but about one magnetic run in fifty ended in another state."}, "notes": ["A learned potential took the relaxation's first steps, and DFT finished it. No distortion of lower symmetry was looked for, except any that an order of spins or orbitals brings, so the crystal may be unstable against one.", "The hull is built from a list of measured and predicted phases of these elements, in the same method. Most of those were relaxed by a learned potential and then loosely by DFT, which in a few left the potential's cell as it was.", "A label such as O1 counts that element's sites, in the structure's order.", "The formation energy is relative to fcc Ca, trigonal Se and O₂ molecules.", "The relaxed crystal is itself among the listed phases, one from the Materials Project.", "The gap in r²SCAN is typically 20 to 30% too narrow, by our tests."], "structure": {"cell": {"a": 6.44, "b": 8.346, "c": 5.362}, "sites": [["Ca", "4a", 0, 0, 0], ["Se", "4c", 0.0287, 0.25, 0.4834], ["O", "4c", 0.0794, 0.25, 0.796], ["O", "8d", 0.1724, 0.0923, 0.3731]], "relaxed_in": "r²SCAN", "before_relaxation": {"source": "a calculated one from the Alexandria database", "space_group": "Pnma", "cell": {"a": 6.51, "b": 8.491, "c": 5.426}, "sites": [["Ca", "4a", 0, 0, 0], ["Se", "4c", 0.0306, 0.25, 0.484], ["O", "4c", 0.0822, 0.25, 0.7978], ["O", "8d", 0.174, 0.0925, 0.3707]]}}, "values": {"formation_energy_eV_per_atom": -2.016, "energy_above_hull_meV_per_atom": 22, "cohesive_energy_eV_per_atom": 4.64, "band_gap_eV": 4.66, "gap_is_direct": false, "least_direct_gap_eV": 4.86, "density_g_per_cm3": 3.85, "volume_Å3_per_atom": 14.41, "magnetic_order": "none", "dimensions_of_bonding": 3, "is_polar": false, "nearest_neighbours_Å": {"Se–O": 1.71, "Ca–O": 2.35}, "neighbours": {"Ca": "6 O (2 at 2.35 and 4 at 2.41 Å) [CaO₆ octahedron, angles 86 to 94°]", "Se": "3 O at 1.71 Å [SeO₃ trigonal pyramid]", "O1": "1 Se at 1.71 Å and 2 Ca at 2.41 Å", "O2": "1 Se at 1.71 Å and 2 Ca at 2.35 and 2.41 Å"}, "lowest_mixture_of_other_formulas": [{"formula": "Ca2(Se2O5)(SeO3)", "space_group": "P-1", "share_of_atoms": 0.867, "formation_energy_eV_per_atom": -1.759, "structure_is_from": "the Materials Project"}, {"formula": "CaO", "space_group": "Fm-3m", "share_of_atoms": 0.133, "formation_energy_eV_per_atom": -3.219, "structure_is_from": "the Materials Project"}], "energy_above_that_mixture_meV_per_atom": -62}, "notes_on_the_results": {"notes": ["Through its 6 O, Ca shares corners with 6 Ca (Ca–O–Ca 120 to 123°) and 6 Se. Through its 3 O, Se shares corners with 6 Ca.", "The crystal lies 22 meV per atom above another structure of this formula, one from the Materials Project in space group P2_1/c. That structure has a formation energy of −2.038 eV per atom and 14.2 Å³ per atom, and is listed with 20 atoms in its primitive cell. On its own mesh of k-points, that structure's gap is 4.8 eV in r²SCAN. The Materials Project or the COD lists a sample in that space group.", "No moments survive from a start with parallel spins.", "The band gap is indirect, from Γ to the zone-boundary point k = (0, 0.5, 0.5). The least direct gap lies at a point near k = (0, 0.22, 0). Here k is in the reciprocal axes of the conventional cell."]}, "run_times": {"relaxation_and_ground_state": ["The learned potential PET-MAD, first guess at the structure, which DFT may not use (20 atoms): 20 s on 4 vCPUs (AMD EPYC).", "r²SCAN single point, 2 runs (20 atoms): 16 s (36 k-points, spin-polarised) and 23 s (144 k-points) on 4 vCPUs (AMD EPYC).", "r²SCAN relaxation (20 atoms, 36 k-points, 7 steps): 7 s on 16 vCPUs (AMD EPYC).", "r²SCAN single point with band energies, 2 runs (20 atoms, 36 k-points): 11 s (bands at 72 k-points) and 11 s (bands at 38 k-points) on 16 vCPUs (AMD EPYC).", "Together these used 12 vCPU-minutes."]}}